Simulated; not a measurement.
{"formula": "GaSb", "space_group": "P6_3mc", "property": "point defect", "of": {"defect": "C on Sb's site"}, "method": {"name": "HSE06 supercell at one k-point, with the atoms held where r²SCAN+rVV10 left them after a search in PBEsol, and corrected for its size", "program": "VASP 6.6.1, with our DFT code for the band gap and the permittivities, and pydefect 0.10.1 for the correction"}, "notes": ["Charges from +1 to −1 were calculated, in a supercell of 48 atoms whose images lie 11.2 Å apart. There, at one mean-value k-point, away from Γ, VASP relaxed ten defect structures with PBEsol, and then, with r²SCAN+rVV10, the best at each charge that the defect held. A relaxation stops, often at its first step in the second functional, once it is predicted to gain under 4 meV more in the first or 8 meV in the second, and that gain is counted. One that runs out of steps may have up to 50 meV left. The size correction (after Kumagai and Oba) uses a static permittivity of 14.8 to 15.3 by axis. Across a direct gap of only 0.45 eV that permittivity may be too large, and so the correction too small.", "Only the nearest neighbours are listed, so longer bonds may be left out.", "A shallow level's depth isn't the hybrid's own, since the model takes its mass and permittivity from the study in r²SCAN.", "The remaining notes are on the crystal's structure and ground state.", "The ground state's two gaps alone don't show whether spin–orbit coupling has inverted the bands.", "With spin–orbit coupling a gap in r²SCAN+rVV10 is usually too narrow, unless the bands are inverted, so it needn't be nearer the real one than the gap without."], "caution": "Some of these results are doubtful; see the notes after them.", "structure": {"cell": {"a": 4.301, "c": 7.094}, "sites": [["Ga", "2b", "1/3", "2/3", 0], ["Sb", "2b", "1/3", "2/3", 0.3737]], "relaxed_in": "r²SCAN+rVV10", "starting_structure": "a calculated one from the Materials Project"}, "values": {"host_band_gap_eV": 0.74, "stable_charges": [0, -1], "transition_levels": [{"charges": "0/-1", "above_valence_band_eV": 0.02, "below_conduction_band_eV": 0.72, "kind": "shallow acceptor"}]}, "ground_state": {"method": "r²SCAN+rVV10", "program": "our DFT code", "energy_above_hull_meV_per_atom": 12, "magnetic_order": "none"}, "notes_on_the_results": {"notes": ["VASP then ran HSE06 on two of the defect's structures and on the perfect cell, with the atoms held. Those are the states that were stable in r²SCAN or might become so, and the hybrid hasn't tested any other charge. The valence-band top is the perfect cell's highest level, moved by r²SCAN's step from its k-point to the true top, and the gap of 0.7 eV is HSE06's by our DFT code. These values leave out spin–orbit coupling, which narrows the ground state's gap by 0.23 eV.", "As the Fermi level rises through the gap, the defect's charge goes from 0 to −1. (0/−1) is shallow: no deeper state of its hole was found, and a hydrogen-like model with a calculated band mass of 0.36 free-electron masses binds it by roughly 0.022 eV. No positive state was found to be stable in the gap.", "Counting from the valence-band top, the study from r²SCAN+rVV10's energies, in the same gap, has (0/−1) shallow, about 0.022 eV from the valence-band top by a hydrogen-like model.", "At a charge of −1, it has 4 Ga at 2.07 Å, where Sb had 4 Ga at 2.64 Å.", "In HSE06 some of the charge is in a band at a charge of 0, so that state is left out.", "These further numbers aren't settled. A state at a charge of 0 isn't counted, since some of the charge is in a band. If it is counted, then by HSE06's own states, at 0 and −1, (0/−1) lies 0.15 eV inside the valence band. The energy of so spread a hole depends on the cell. At its one k-point, the perfect crystal's highest filled level lies 0.41 eV below the valence-band top, and the hole gains up to 0.10 eV by exchange with itself.", "The remaining notes are on the crystal's structure and ground state.", "The crystal lies 12 meV per atom above another structure of this formula, one from the Materials Project in space group F-43m.", "In r²SCAN+rVV10, a gap as narrow as this crystal's is often half the real one, or less."], "on_the_method": {"known_error": "Only two deep acceptors' levels were checked, which were 0.06 and 0.13 eV deeper than measured."}}, "run_times": {"this_property": ["Our DFT code, r²SCAN single point, 2 runs (4 atoms): 6 s (108 k-points) and 9 s (486 k-points) on 4 vCPUs.", "Our DFT code, r²SCAN single point with band energies, 2 runs (4 atoms, 245 k-points): 7 s (bands at 15 k-points) and 12 s (bands at 112 k-points) on 4 vCPUs (Intel Xeon).", "Our DFT code, HSE06 single point with band energies (4 atoms, 196 k-points, bands at 2 k-points): 27 s on 16 vCPUs (AMD EPYC).", "Our DFT code, r²SCAN single point with band energies (4 atoms, 196 k-points, bands at 4 k-points): 6 s on 4 vCPUs (AMD EPYC).", "Our DFT code, r²SCAN DFPT Γ-point phonons, permittivity and Born charges with their ground state (4 atoms, 486 k-points, 1,568-point k-mesh for the density and further k-points of its own for the field's response): 68 s on 16 vCPUs (AMD EPYC).", "pydefect, finite-size charge corrections, 10 runs: 2 to 3 s each on 4 vCPUs (AMD EPYC), summing to 22 s.", "Its runs, timed or not, include those on the perfect crystal, and the semilocal search for the defect's structures."]}}